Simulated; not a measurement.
{"formula": "Sr4NpN5", "space_group": "I4", "property": "effective masses", "method": {"name": "r²SCAN without spin–orbit coupling or phonons, as the bare bands' conductivity masses, averaged over each edge's carriers at 300 K", "program": "The DFT code and BoltzTraP2 26.3.1"}, "notes": ["A carrier's mass is the harmonic mean over directions.", "The distance to the next band is the least at one k-point, among the states within 0.1 eV of the edge.", "A density-of-states mass gives the effective density of states at 300 K, and can lie under the conductivity mass where a band isn't parabolic.", "In reality an actinide's 5f bands are much changed by spin–orbit coupling and by correlation, which are left out, so the figures for any edge that is made of them are only a rough guide.", "Coordinates of k are in the reciprocal axes of the conventional cell.", "The remaining notes are on the crystal's structure and ground state.", "With spin–orbit coupling a gap in r²SCAN is usually too narrow, so it needn't be nearer the real one than the gap without."], "caution": "Some of these results are doubtful; see the notes after them.", "structure": {"cell": {"a": 8.142, "c": 5.252}, "sites": [["Sr", "8c", 0.1036, 0.2948, 0], ["Np", "2a", 0, 0, 0.4877], ["N", "2a", 0, 0, 0.0678], ["N", "8c", 0.0772, 0.2429, 0.5017]], "relaxed_in": "r²SCAN", "starting_structure": "a calculated one from the Alexandria database"}, "values": {"electron_mass_mₑ": 24, "electron_masses_by_direction_mₑ": {"in the ab plane": 20, "along c": 47}, "electron_density_of_states_mass_mₑ": 15, "effective_density_of_conduction_states_at_300_K_per_cm3": 1.5e+21, "conduction_bottom_at": "zone-boundary point k = (1, 0, 0)", "distance_to_the_next_conduction_band_eV": 0.4, "hole_mass_mₑ": 2.0, "hole_masses_by_direction_mₑ": {"in the ab plane": 1.6, "along c": 3.9}, "hole_density_of_states_mass_mₑ": 4.2, "effective_density_of_valence_states_at_300_K_per_cm3": 2.1e+20, "valence_top_at": "zone-boundary point k = (0.5, 0.5, 0)", "distance_to_the_next_valence_band_eV": 0.18}, "ground_state": {"method": "r²SCAN", "program": "dft", "energy_above_hull_meV_per_atom": 0, "magnetic_order": "none"}, "notes_on_the_results": {"notes": ["HSE06 puts the conduction bottom near k = (1, 0, 0.2), so the electrons' masses may differ from these.", "The gap of these bands, 0.92 eV, is well under HSE06's with spin–orbit coupling, 1.95, so their edges may be other states than the real ones, or have other shapes.", "The remaining notes are on the crystal's structure and ground state.", "At its size, the gap in r²SCAN is typically 20 to 40% too narrow, by our tests, and can be under half the real one."], "on_the_method": {"known_error": "We have no test on bands as narrow as its electrons', whose masses depend strongly on the functional, and whose real carriers often hop as small polarons."}}, "run_times": {"this_property": ["r²SCAN single point with band energies, 2 runs (10 atoms, 160 k-points): 20 s (bands at 1 k-point) and 40 s (bands at 50 k-points) on 4 vCPUs (Intel Xeon).", "r²SCAN single point with band energies, 4 runs (10 atoms, 160 k-points): from 23 s (bands at 261 k-points) to 45 s (bands at 320 k-points) on 16 vCPUs (Intel Xeon), summing to 2.1 min.", "BoltzTraP2, band interpolation and Boltzmann transport (10 atoms, 6 bands, 551 irreducible k-points): 12 s on 4 vCPUs (Intel Xeon).", "Together these used 39 vCPU-minutes."]}}